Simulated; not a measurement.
{"formula": "SrSmCuS3", "space_group": "Pnma", "property": "band gap under pressure", "method": {"name": "r²SCAN, from cells of slightly less and more volume with the shape and atoms relaxed, at 0 K", "program": "our DFT code", "known_error": "In our tests of r²SCAN on nine mostly stiff crystals without moments, the gap's dE/d ln V was on average 1.0 eV from the measured one and its dE/dP 7 meV per GPa, though a soft crystal's error per GPa can be many times that; none of those tests used our PAW files with 4f in the core."}, "notes": ["With 4f held in the core, the band edges are those of the other electrons, and the real crystal may have a 4f level between them.", "The remaining notes are on the crystal's structure and ground state.", "Sm is calculated as trivalent, with its 4f electrons held in the core, so their moment and levels are left out. Its PAW file is pslibrary's, regenerated with an added f projector that was set by agreement with VASP.", "Sm's empty 4f level may really lie below the conduction band, and narrow the gap.", "r²SCAN puts Cu's and Ag's filled d levels too high, so such a compound's gap is typically 0.6 to 1.1 eV too narrow, and can close."], "caution": "Some of these results are doubtful; see the notes after them.", "values": {"gap_slope_with_pressure_meV_per_GPa": -9.4, "gap_slope_with_log_volume_eV": 0.53, "least_direct_gap_slope_with_log_volume_eV": 0.53, "hydrostatic_bulk_modulus_GPa": 57.1}, "structure": {"cell": {"a": 10.491, "b": 3.974, "c": 12.983}, "sites": [["Sr", "4c", 0.2154, 0.25, 0.0027], ["Sm", "4c", 0.4813, 0.25, 0.7638], ["Cu", "4c", 0.2688, 0.25, 0.2766], ["S", "4c", 0.1031, 0.25, 0.3952], ["S", "4c", 0.2374, 0.25, 0.6738], ["S", "4c", 0.4501, 0.25, 0.3802]], "relaxed_in": "r²SCAN", "starting_structure": "a measured one from the Crystallography Open Database"}, "ground_state": {"method": "r²SCAN", "program": "our DFT code", "energy_above_hull_meV_per_atom": 0, "band_gap_eV": 1.45, "magnetic_order_without_4f_moments": "none"}, "notes_on_the_results": {"notes": ["With 2% less and more volume (steps of 0.02 in ln V), and the shape and atoms relaxed, the pressure changes by +1.19 and −1.09 GPa, which is a bulk modulus of 57.1 GPa. Each 1% of volume changes a by 0.28%, b by 0.25% and c by 0.47%.", "The r²SCAN gap changes by −13 meV when squeezed and by +9 meV when stretched, so dE/d ln V is 0.53 eV and dE/dP is −9.4 meV per GPa.", "The gap stays direct, so the least direct gap has nearly the same slope.", "A slope of under 1 eV in the volume is within the method's error, so even its sign is unsure.", "The remaining notes are on the crystal's structure and ground state.", "Learned potentials relaxed some other structures of this formula and put them higher, and DFT didn't calculate them, so one may still be lower."]}, "run_times": {"this_property": ["Our DFT code, r²SCAN relaxation in a fixed cell, 6 runs (24 atoms, 84 k-points): from 16 s (1 step) to 41 s (4 steps) on 16 vCPUs (AMD EPYC), summing to 3.2 min.", "Our DFT code, r²SCAN single point with band energies, 3 runs (24 atoms, 20 k-points, bands at 24 k-points): 13 to 16 s each on 16 vCPUs (AMD EPYC), summing to 43 s.", "Together these used 63 vCPU-minutes."]}}